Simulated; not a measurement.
{"formula": "Be2C", "space_group": "Fm-3m", "property": "relaxed structure and ground state", "method": {"name": "PBEsol", "program": "dft", "in_general": "The crystal is relaxed with density functional theory in a plane-wave PAW code, using PBEsol, a GGA functional, with spin. DFT starts from a learned potential's guess (PET-MAD or PET-OMat) where that lies near the starting structure, and from the starting structure too where the guess goes far. A few collinear magnetic orders are tried wherever a moment survives, and the relaxation keeps the starting symmetry unless such an order lowers it. All this is at 0 K, for perfectly ordered crystals, without zero-point energy, spin–orbit coupling, a Hubbard U or long-range dispersion forces."}, "values": {"volume_Å3_per_atom": 6.67, "density_g_per_cm3": 2.49, "formation_energy_eV_per_atom": -0.259, "band_gap_eV": 1.08, "least_direct_gap_eV": 4.12, "magnetic_order": "none"}, "structure": {"cell": {"a": 4.311}, "sites": [["Be", "8c", 0.25, 0.25, 0.25], ["C", "4a", 0, 0, 0]], "relaxed_in": "PBEsol", "starting_structure": "a measured one from the Crystallography Open Database", "before_relaxation": {"space_group": "Fm-3m", "cell": {"a": 4.33}, "sites": [["Be", "8c", 0.25, 0.25, 0.25], ["C", "4a", 0, 0, 0]]}}, "measured": ["Measured at an unlisted temperature: a = 4.330 Å (Wyckoff, Crystal Structures, volume 1, 1963; COD 9009053). The relaxed volume is 1.3% smaller."], "notes_on_the_results": {"notes": ["Relaxed Be₂C: space group Fm-3m, 3 atoms in the primitive cell, 6.67 Å³ per atom, 2.49 g/cm³", "Neighbours: Be has 4 C at 1.87 Å [BeC₄ tetrahedron]. C has 8 Be at 1.87 Å [CBe₈ cube]. The shortest Be–Be distance is 2.16 Å.", "Formation energy: −0.259 eV per atom, from hcp Be (space group P6_3/mmc) and graphite (space group P6_3/mmc).", "Magnetism: no moments survive from a start with parallel spins.", "Band gap (PBEsol): 1.08 eV, indirect, from Γ to X. The least direct gap is 4.12 eV, at Γ."]}, "run_times": {"this_calculation": ["PBEsol single point, 2 runs (3 atoms): 1 s (12×12×12 k-mesh) and 2 s (432 k-points, spin-polarised) on 4 vCPUs (Intel Xeon).", "PBEsol relaxation (3 atoms, 432 k-points, 4 steps): 1 s on 4 vCPUs (AMD EPYC).", "PBEsol single point with band energies, 4 runs (3 atoms, 432 k-points): from 1 s (bands at 108 k-points) to 1 s (bands at 11 k-points) on 4 vCPUs, summing to 4 s.", "Together these used 32 vCPU-seconds."]}}